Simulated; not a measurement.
{"formula": "CaPt3O6", "space_group": "Cmmm", "property": "Seebeck coefficient against doping and temperature", "of": {"carriers": "holes"}, "method": {"name": "Boltzmann equation at a constant relaxation time, on r²SCAN's bands with spin–orbit coupling", "program": "The DFT code and BoltzTraP2 26.3.1", "known_error": "In our tests on 18 doped crystals with gaps under 1 eV in r²SCAN, it missed 76 measured coefficients by 24 μV/K in the median, and nine in ten by under 100."}, "notes": ["BoltzTraP2 interpolated the bands from 436 k-points that symmetry leaves distinct, and misses further points near the edges by about 1 meV.", "The undoped values hang on the gap, and the coefficient above all on the assumption that electrons and holes have the same relaxation time.", "Each mass is that of one parabolic band with as many holes and the same conductivity or Seebeck coefficient. Those are of the holes alone, and count the undoped crystal's own among them.", "While one sign of carrier conducts, the coefficient depends on how the relaxation time changes with energy, and not on its length. The second set of values has scattering in proportion to the density of states, which in doped crystals missed measurements by more, nearly always falling short, and sometimes had the wrong sign.", "The highest power factor is sought among the dopings of 10¹⁷ to 10²¹ per cm³ that give the coefficient the carriers' own sign, and leave the Fermi level within 0.5 eV of the gap.", "Doping only moves the Fermi level in the static crystal's bands, which is crude at 10²¹ per cm³. Phonon drag and polarons are left out, and whether the crystal can be so doped or so heated isn't calculated."], "caution": "Some of these results are doubtful; see the notes after them.", "values": {"net_doping_per_cm3": [1e+18, 1e+19, 1e+20, 1e+21], "seebeck_coefficient_microvolt_per_K": {"300 K": [460, 478, 285, 73], "600 K": [211, 235, 284, 106], "900 K": [150, 156, 193, 123]}, "seebeck_coefficient_with_scattering_by_density_of_states_microvolt_per_K": {"300 K": [374, 505, 321, 108], "600 K": [263, 285, 327, 143], "900 K": [251, 254, 268, 158]}, "seebeck_coefficient_by_axis_microvolt_per_K": {"a": {"300 K": [-543, 48, 200, 1], "600 K": [-363, -369, -354, 6], "900 K": [-304, -306, -326, -181]}, "b": {"300 K": [-493, 204, 204, 7], "600 K": [-402, -405, -336, 24], "900 K": [-350, -352, -369, -162]}, "c": {"300 K": [559, 482, 286, 73], "600 K": [314, 322, 299, 106], "900 K": [225, 228, 237, 124]}}, "conductivity_over_relaxation_time_1e18_per_ohm_m_s": {"300 K": [0.073, 0.35, 3.4, 35], "600 K": [1.6, 1.8, 4.0, 35], "900 K": [5.9, 6.0, 7.4, 35]}, "conductivity_over_relaxation_time_by_axis_1e18_per_ohm_m_s": {"a": {"300 K": [0.012, 0.0065, 0.041, 0.15], "600 K": [0.39, 0.35, 0.14, 0.13], "900 K": [1.1, 1.1, 0.79, 0.18]}, "b": {"300 K": [0.0079, 0.0071, 0.053, 0.2], "600 K": [0.34, 0.3, 0.14, 0.18], "900 K": [1.3, 1.2, 0.87, 0.23]}, "c": {"300 K": [0.2, 1.0, 10, 100], "600 K": [4.2, 4.6, 12, 100], "900 K": [15, 16, 21, 100]}}, "undoped_seebeck_coefficient_microvolt_per_K": {"300 K": 343, "600 K": 208, "900 K": 150}, "undoped_seebeck_coefficient_with_scattering_by_density_of_states_microvolt_per_K": {"300 K": 202, "600 K": 261, "900 K": 251}, "undoped_seebeck_coefficient_by_axis_microvolt_per_K": {"a": {"300 K": -551, "600 K": -362, "900 K": -304}, "b": {"300 K": -543, "600 K": -401, "900 K": -350}, "c": {"300 K": 517, "600 K": 313, "900 K": 225}}, "undoped_conductivity_over_relaxation_time_1e18_per_ohm_m_s": {"300 K": 0.057, "600 K": 1.6, "900 K": 5.8}, "undoped_conductivity_over_relaxation_time_by_axis_1e18_per_ohm_m_s": {"a": {"300 K": 0.017, "600 K": 0.39, "900 K": 1.1}, "b": {"300 K": 0.011, "600 K": 0.34, "900 K": 1.3}, "c": {"300 K": 0.14, "600 K": 4.1, "900 K": 15}}, "undoped_carriers_of_each_sign_per_cm3": {"300 K": 1.2e+18, "600 K": 3.5e+19, "900 K": 1.3e+20}, "fermi_level_below_the_valence_band_top_eV": {"300 K": [-0.14, -0.09, -0.03, 0.07], "600 K": [-0.15, -0.14, -0.09, 0.08], "900 K": [-0.14, -0.14, -0.11, 0.07]}, "conductivity_mass_in_electron_masses": {"300 K": [0.82, 0.82, 0.82, 0.81], "600 K": [0.82, 0.82, 0.82, 0.82], "900 K": [0.82, 0.82, 0.82, 0.82]}, "seebeck_mass_in_electron_masses": {"300 K": [4.4, 4.4, 4.2, 2.5], "600 K": [2.8, 2.8, 2.7, 1.9], "900 K": [2.1, 2.1, 2.0, 1.6]}, "highest_power_factor_over_relaxation_time_1e10_W_per_m_K2_s": {"300 K": 36, "600 K": 52, "900 K": 58}, "doping_at_that_power_factor_per_cm3": {"300 K": 3e+20, "600 K": 4e+20, "900 K": 6e+20}, "seebeck_coefficient_at_that_power_factor_microvolt_per_K": {"300 K": 183, "600 K": 182, "900 K": 161}, "gap_of_these_bands_eV": 0.27}, "structure": {"cell": {"a": 7.228, "b": 10.181, "c": 3.228}, "sites": [["Ca", "2a", 0, 0, 0], ["Pt", "2b", 0.5, 0, 0], ["Pt", "4f", 0.25, 0.25, 0.5], ["O", "4j", 0, 0.1625, 0.5], ["O", "8p", 0.2059, 0.3699, 0]], "relaxed_in": "r²SCAN", "starting_structure": "a calculated one, made by putting other elements into a structure from the Materials Project or the Crystallography Open Database and relaxing it with the learned potential PET-OMat"}, "ground_state": {"method": "r²SCAN", "program": "dft", "energy_above_hull_meV_per_atom": 0, "magnetic_order": "none"}, "notes_on_the_results": {"notes": ["The undoped crystal's own electrons and holes change the coefficient by 10 μV/K or more up to 10¹⁸ per cm³ at 300 K, up to 10²⁰ at 600 K and up to 10²⁰ at 900 K, and the second set's often at heavier doping and lower temperature too. Those values hang on the gap, and on giving electrons and holes the same relaxation time. r²SCAN usually makes a gap too narrow. HSE06 gives these bands a gap of 1.02 eV.", "The bands have a gap of 0.27 eV, against a gap of 0.31 eV without spin–orbit coupling.", "Within 0.3 eV of their top, the valence bands have maxima at the zone-boundary point k = (0.5, 0.5, 0.5) (one valley). Here k is in the reciprocal axes of the conventional cell. Valleys with a barrier of under 15 meV between them count as one.", "The values without an axis are for grains of all orientations side by side. It can conduct under 5% as well along a and along b as it does at best, so the coefficient there is of little use, and a few carriers of the other sign can set it.", "The remaining notes are on the crystal's structure and ground state.", "In r²SCAN, a gap as narrow as this crystal's is often half the real one, or less."]}, "run_times": {"this_property": ["r²SCAN+SOC single point with band energies, 3 runs (10 atoms, 144 k-points): from 11 s (bands at 63 k-points) to 26 s (bands at 248 k-points) on 16 vCPUs (AMD EPYC), summing to 57 s.", "BoltzTraP2, band interpolation and Boltzmann transport (10 atoms, 6 bands, 436 irreducible k-points): 6 s on 4 vCPUs (AMD EPYC).", "BoltzTraP2, band interpolation and search for valleys (10 atoms, 6 bands, 436 irreducible k-points): 4 s on 4 vCPUs (AMD EPYC).", "Together these used 16 vCPU-minutes."]}}